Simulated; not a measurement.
{"formula": "Na5GeAs3", "space_group": "P2_1/c", "property": "spin–orbit splittings at the band edges", "method": {"name": "r²SCAN with spin–orbit coupling", "program": "dft", "known_error": "In our tests on 11 semiconductors with no atom heavier than tellurium, r²SCAN's split-off energies were typically 5% under the measured ones (in Carrier and Wei, arXiv:cond-mat/0403409), while its gaps are usually too narrow, and its spin splittings have had only one test against measurement (Sakano et al., arXiv:1205.3005)."}, "notes": ["The bands, and so the gap, were made self-consistent with spin–orbit coupling, with no atom moved.", "The crystal has an inversion, which with time reversal keeps every level twofold, so no band's spins are split.", "Coordinates of k are in the reciprocal axes of the conventional cell."], "values": {"r²SCAN_gap_without_the_coupling_eV": 1.02, "r²SCAN_gap_with_the_coupling_eV": 0.98, "valence_top_at": "Γ", "conduction_bottom_at": "near k = (0, 0.45, 0)", "valence_spin_splitting_meV": 0, "valence_spin_splitting_coefficient_α_eV_Å": 0, "conduction_spin_splitting_meV": 0, "conduction_spin_splitting_coefficient_α_eV_Å": 0}, "structure": {"cell": {"a": 8.282, "b": 7.527, "c": 15.771, "beta": 121.61}, "sites": [["Na", "4e", 0.0035, 0.1632, 0.0809], ["Na", "4e", 0.0797, 0.0044, 0.7578], ["Na", "4e", 0.2624, 0.5179, 0.0868], ["Na", "4e", 0.3154, 0.6463, 0.7421], ["Na", "4e", 0.4153, 0.0351, 0.0852], ["Ge", "4e", 0.341, 0.1438, 0.4122], ["As", "4e", 0.072, 0.235, 0.9182], ["As", "4e", 0.3427, 0.6903, 0.9329], ["As", "4e", 0.359, 0.2396, 0.2697]], "relaxed_in": "r²SCAN", "starting_structure": "a measured one from the Crystallography Open Database"}, "ground_state": {"method": "r²SCAN", "program": "dft", "energy_above_hull_meV_per_atom": 0, "magnetic_order": "none"}, "notes_on_the_results": {"notes": ["Without the coupling, neither edge is a threefold level that lies clear of the other bands, so no split-off energy is given.", "The remaining notes are on the crystal's structure and ground state.", "At its size, the gap in r²SCAN is typically 20 to 40% too narrow, by our tests, and can be under half the real one."]}, "run_times": {"this_property": ["r²SCAN+SOC single point with band energies (36 atoms, 18 k-points, with a search for the band edges over many further k-points): 41 s on 16 vCPUs (AMD EPYC)."]}}